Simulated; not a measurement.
{"formula": "SrV2F6", "space_group": "P-31m", "property": "electric field gradients and quadrupole couplings", "method": {"name": "r²SCAN+U (U = 1 eV on V)", "program": "dft", "known_error": "In our tests on 74 crystals, none a known magnet or with a U, 83 quadrupole couplings lay typically 10% from the measured ones, but small ones can be far off, and in four salts with nearly degenerate d orbitals Fe's Mössbauer splittings were mostly 1.6 to 3 times too large."}, "notes": ["The gradients are for atoms at rest. Vzz is the tensor's principal value of largest size. A coupling is the size of eQVzz/h, for the isotope's tabulated quadrupole moment Q (Stone, IAEA, INDC(NDS)-0833, 2021).", "The gradients are those of the magnetic state, whose order, uneven filling of the orbitals or slight distortion can give a site a gradient or an asymmetry that the structure's symmetry forbids. Where it makes a site's atoms differ, the largest is given. An NQR line leaves out the hyperfine field of that order, which would split it.", "The remaining notes are on the crystal's structure and ground state.", "In our tests on five chlorides and bromides, the gap in r²SCAN with a U was up to 1.5 eV too narrow. We have tested no fluoride, whose gap may be several eV too narrow.", "r²SCAN+U can choose the wrong magnetic order, or give one to a crystal that really has none."], "structure": {"cell": {"a": 5.397, "c": 5.287}, "sites": [["Sr", "1a", 0, 0, 0], ["V", "2d", "1/3", "2/3", 0.5], ["F", "6k", 0.3543, 0, 0.2833]], "relaxed_in": "r²SCAN+U (U = 1 eV on V)", "starting_structure": "a calculated one from the Alexandria database"}, "values": {"sites": {"Sr": {"Vzz_1e21_V_per_m2": -3.3, "asymmetry": 0.0, "isotope": "87Sr", "quadrupole_coupling_size_MHz": 24.3, "highest_NQR_line_MHz": 4.05}, "V": {"Vzz_1e21_V_per_m2": 0.36, "asymmetry": 0.0, "Vzz_axis": "along c", "isotope": "51V", "quadrupole_coupling_size_MHz": 0.452, "highest_NQR_line_MHz": 0.097}, "F": {"Vzz_1e21_V_per_m2": -4.62, "asymmetry": 0.24}}}, "ground_state": {"method": "r²SCAN+U", "program": "dft", "energy_above_hull_meV_per_atom": 28, "magnetic_order": "antiferromagnetic"}, "notes_on_the_results": {"notes": ["By Löwdin's projections, V's d orbitals hold 3.50 electrons, and dxy + dx²−y² − (dxz + dyz)/2 − dz² is −0.02, with z along the axis of Vzz. These counts move charge from anions to cations, so they compare only between sites with like neighbours, and to about 0.03 electron. A positive imbalance makes Vzz more positive, but uneven p orbitals, which aren't counted, often outweigh it."]}, "run_times": {"this_property": ["r²SCAN+U single point with electric field gradients (9 atoms, 7×7×7 k-mesh, spin-polarised): 46 s on 4 vCPUs (AMD EPYC).", "r²SCAN+U single point (9 atoms, 7×7×7 k-mesh, spin-polarised): 49 s on 4 vCPUs (AMD EPYC).", "Together these used 6.3 vCPU-minutes."]}}